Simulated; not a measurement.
{"formula": "TaVRuAl", "space_group": "F-43m", "property": "magnetic ground state among collinear orders", "method": {"name": "r²SCAN", "program": "dft", "known_error": "On metals of V to Ni other than oxides and halides in our tests, it told rightly whether a magnet has a net moment or is an antiferromagnet in 82 of 96, made strong magnets' net moments 14% too large on average, and gave moments to 13 of 22 that have no magnetic order. Its competing phases and elements may have used any of our builds. Put on one zero, their energies agreed within 0.13 meV per atom in nine of ten, but about one magnetic run in fifty ended in another state."}, "notes": ["The moments are spins alone, and a site's is that within a sphere whose radius is about 0.4 of its atom's shortest bond.", "The values with spin–orbit coupling rest on a further run, with no atom moved and the spins started along c. All the others leave it out.", "Moments that are too large can reverse the polarisation's sign, as they do in iron.", "In our tests r²SCAN made most magnetic metals' net moments too large, a few by over half. A weak moment can be several times too large, and even a large one may not be real."], "caution": "Some of these results are doubtful; see the notes after them.", "structure": {"cell": {"a": 6.216}, "sites": [["Ta", "4a", 0, 0, 0], ["V", "4c", 0.25, 0.25, 0.25], ["Ru", "4d", 0.75, 0.75, 0.75], ["Al", "4b", 0.5, 0.5, 0.5]], "relaxed_in": "r²SCAN", "starting_structure": "a calculated one from the Alexandria database"}, "values": {"magnetic_order": "ferromagnetic", "kind_of_order_is_decided_in_this_method": true, "net_moment_μB_per_formula_unit": 2.99, "magnetisation_T": 0.58, "site_moments_μB": {"Ta": 0.04, "V": 2.24, "Ru": 0.25}, "with_spin_orbit": {"sizes_of_spin_moments_μB": {"V": 2.24, "Ru": 0.25}, "net_spin_moment_μB_per_formula_unit": 2.98}, "without_it_on_the_same_k_points": {"sizes_of_spin_moments_μB": {"V": 2.24, "Ru": 0.25}, "net_spin_moment_μB_per_formula_unit": 2.99}, "list_of_orders": [{"order": "parallel spins", "energy_meV_per_magnetic_atom": 0}, {"order": "spins opposed in 1/4 of the V–V pairs at 4.40 Å and half at 6.22 Å", "energy_meV_per_magnetic_atom": 45}, {"order": "spins opposed in half of the V–V pairs at 4.40 Å and all at 6.22 Å", "energy_meV_per_magnetic_atom": 69}, {"order": "spins opposed in 2/3 of the V–V pairs at 4.40 Å and 1/3 at 6.22 Å", "energy_meV_per_magnetic_atom": 140}]}, "ground_state": {"method": "r²SCAN", "program": "dft", "energy_above_hull_meV_per_atom": 0}, "notes_on_the_results": {"notes": ["By their coarse meshes of k-points, the list's energies can be several meV off.", "The polarisation is averaged over about 0.1 eV, and is negative since it favours the minority spin.", "This is the lowest state found from six collinear starts. The list's distances and energies, per V, are from rougher runs with fewer k-points, on the structure relaxed from parallel spins. With the two compared states relaxed and with the full k-points, the best other state of short period (spins opposed in half of the pairs at 4.40 Å and all at 6.22 Å) lies 68 meV per V higher. An order that turns over less often, as with two layers up and two down, or unevenly, as with one spin in four, lies closer to parallel spins, at +45 meV per V in the rougher runs, but isn't counted as the best other state. The list leaves out further states, from +178 up.", "The minority spin has a gap of 1.08 eV, with the Fermi level within 0.05 eV of its upper edge."]}}